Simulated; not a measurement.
{"formula": "KMo5O13", "space_group": "P2_1", "property": "lattice thermal conductivity", "of": {"temperature_K": 300}, "method": {"name": "the phonons' Boltzmann equation with three-phonon, four-phonon and isotope scattering but none by spins, and wave-like tunnelling between branches, on forces from r²SCAN+U", "program": "The DFT code, phono3py 4.13 and FourPhonon 1.3, with our own scripts for the force constants", "known_error": "Our test against measurement left out runs that failed such a check."}, "notes": ["The forces are those of the ferromagnetic state that was calculated, at 0 K. Heat that the spins carry is left out, and so is their scattering of phonons. That scattering would lower the lattice's part, above all where the spins are disordered. In our test at 300 K, MnF₂, MnO and MnTe, and NiO and Fe₂O₃ with a U, came out at 0.7 to 1.4 times their measured conductivities, but Cr₂O₃ at 3.4 times.", "An element's sites are numbered in the order in which the structure lists them.", "Wavevectors q are in the reciprocal axes of the conventional cell.", "The remaining notes are on the crystal's structure and ground state.", "The gap in r²SCAN+U may be too narrow, but a U on Mo or W can also open a gap in a crystal that is really a metal.", "r²SCAN+U can choose the wrong magnetic order, or give one to a crystal that really has none.", "With a U, an order of the d orbitals can distort a crystal far more than it really does."], "caution": "Some of these results are doubtful; see the notes after them.", "structure": {"cell": {"a": 5.576, "b": 16.884, "c": 5.611, "beta": 107.46}, "sites": [["K", "2a", 0.1301, 0, 0.3578], ["Mo", "2a", 0.014, 0.7497, 0.4846], ["Mo", "2a", 0.2262, 0.3818, 0.2715], ["Mo", "2a", 0.2422, 0.6055, 0.2632], ["Mo", "2a", 0.3752, 0.18, 0.1215], ["Mo", "2a", 0.3959, 0.8216, 0.1076], ["O", "2a", 0.0001, 0.3588, 0.4915], ["O", "2a", 0.0179, 0.6407, 0.4837], ["O", "2a", 0.0694, 0.1189, 0.9936], ["O", "2a", 0.0701, 0.878, 0.9923], ["O", "2a", 0.2036, 0.5, 0.2923], ["O", "2a", 0.2159, 0.2596, 0.2846], ["O", "2a", 0.2346, 0.741, 0.2643], ["O", "2a", 0.2991, 0.2514, 0.8105], ["O", "2a", 0.3159, 0.7499, 0.7991], ["O", "2a", 0.4298, 0.6105, 0.0523], ["O", "2a", 0.4481, 0.3885, 0.0577], ["O", "2a", 0.4889, 0.3781, 0.5715], ["O", "2a", 0.4967, 0.6184, 0.5549]], "relaxed_in": "r²SCAN+U (U = 2.7 eV on Mo)", "starting_structure": "a measured one from the Crystallography Open Database"}, "values": {"conductivity_W_per_m_K": null}, "ground_state": {"method": "r²SCAN+U", "program": "dft", "energy_above_hull_meV_per_atom": 49, "magnetic_order": "ferromagnetic"}, "notes_on_the_results": {"notes": ["The conductivity isn't settled, since the fitted force constants miss the cubic forces by 37.3%, where the limit is 25%. That is a failure of the fit, which in a magnet or a metal can come of the electrons changing their state as the atoms move.", "The solution itself came to 2.70 W/(m K), as a mean over directions. That and the figures below may be far off, and count as no values. The force constants were fitted to the forces in 68 randomly displaced supercells, with Born charges found by perturbation theory with PBEsol+U, on the crystal as relaxed in that, with a U of 4.38 eV on Mo.", "By direction, the solution came to 3.11 W/(m K) along a, 1.58 along b and 3.08 along c, and its principal values are 1.58, 2.71 and 3.81. The lowest lies along b.", "The heat capacity is 2.40 MJ/(m³ K). In displacements as large as classical thermal motion's, the cubic forces are 18% of the harmonic ones. The strongest bonds set that figure, which says little of a loosely held atom. Over all the modes, most of which carry little heat, the phonons' widths are on average 2.8% of their frequencies. Four-phonon collisions make 7% of the scattering of those that carry the heat.", "Half of the heat is carried by phonons below 61 cm⁻¹, and nine tenths below 172, in a spectrum that reaches 823. Half is carried by free paths of over 19 nm, in modes that hold 0.67% of the heat capacity. Half is carried by phonons that are faster than 2.7 km/s, and half by those that live longer than 5.9 ps. These medians follow whichever modes still carry the heat, so more scattering can raise them. Those figures are of the mean over directions. In the worst one, half of the heat is carried by modes that hold 0.12% of the heat capacity, and the carriers' velocities have a median component that way of 1.7 km/s, and their lifetimes a median of 11 ps. In the best, those are 0.52%, 2.5 km/s and 5.4 ps.", "By frequency, in steps of 50 cm⁻¹ from zero, the shares of the heat are 36, 37, 14, 6, 2 and 2%, with 3% above 300. By branch, counted from the lowest at each wavevector, the first 6 carry 21, 17, 7, 10, 11 and 4%, and the other 108 together 31%.", "These are the 8 modes with the largest shares of the heat on this mesh of 147 wavevectors, each with its number of equivalent wavevectors, its frequency, speed and lifetime, and their joint share: branch 4 at q = (1/7, 0, 0), ×2, 59 cm⁻¹, 6.1 km/s, 9.4 ps, 3.9%; branch 1 at q = (0, 0, 1/7), ×2, 27 cm⁻¹, 3.4 km/s, 29 ps, 3.7%; branch 4 at q = (0, 0, 1/7), ×2, 58 cm⁻¹, 5.9 km/s, 8.7 ps, 3.3%; branch 1 at q = (0, 1/3, 0), ×2, 16 cm⁻¹, 2.9 km/s, 50 ps, 3.3%; branch 2 at q = (0, 0, 1/7), ×2, 35 cm⁻¹, 4.5 km/s, 15 ps, 3.2%; branch 2 at q = (1/7, 0, 0), ×2, 36 cm⁻¹, 4.1 km/s, 17 ps, 3.1%; branch 1 at q = (1/7, 0, 0), ×2, 26 cm⁻¹, 3.4 km/s, 24 ps, 3.1%; branch 5 at q = (1/7, 1/3, 0), ×4, 65 cm⁻¹, 5.1 km/s, 6.1 ps, 2.8%. The modes nearest Γ also stand for the longer waves that the mesh misses, so their shares, and those of the lowest frequencies, depend on the mesh.", "It would be 6% higher without four-phonon scattering, 1% higher with one isotope of each element, and 1% lower by relaxation times, which treat every collision as resisting the flow. Tunnelling between modes gives 23% of it, or 0.61 W/(m K), which is left out of the shares of the heat above. Our own correction for the longest sound waves, which phono3py's mesh samples poorly, gives 14% of the conductivity. In grains of 100 nm, whose walls scatter every phonon, it is 2.21 W/(m K), or 82% as much. That includes 0.61 W/(m K) of tunnelling, which was calculated again with the walls' scattering added to the modes' widths. Of the heat in those grains, tunnelling aside, half is carried below 66 cm⁻¹ and nine tenths below 196, and the lowest three branches carry 37%. With tunnelling, the conductivity within such a grain is 2.57 W/(m K) along a, 1.25 along b and 2.54 along c. Tunnelling isn't calculated again for the mean values without four-phonon scattering and with one isotope of each element, but is held at 0.61 W/(m K).", "By the fitted force constants, the lowest optical mode at Γ is 39 cm⁻¹, with 75% of its kinetic energy on Mo (19% on Mo1 and 17% on Mo5) and 25% on O; and the lowest mode of the waves that double the cell, at q = (0, 1/2, 0), is 25 cm⁻¹, with 68% of its kinetic energy on Mo (15% on Mo1 and 14% on Mo5) and 28% on O. Under 40 cm⁻¹ the fit can be off by tens of cm⁻¹, and can hide a weak instability. A mode can be low because its atoms are heavy, so these shares needn't show which atom is held most loosely.", "A separate calculation of its harmonic spectrum, by frozen waves, found no imaginary mode at its own wavevectors.", "The remaining notes are on the crystal's structure and ground state.", "The crystal's relaxation began in space group Cmcm with 38 atoms in the primitive cell, and didn't keep that symmetry.", "The gap depends on the magnetic order: on the k-points of the final runs in r²SCAN+U, an order with opposed spins at +18.0 meV per magnetic atom has a gap about 0.5 eV wider than the given order's.", "A U works against bonds between atoms of Mo or W, and favours moments in their place. In this crystal, atoms of Mo or W have moments, and their polyhedra share edges or faces. Not all such neighbours really bond. But if these do, their moments, their couplings and the gap may be false, and a form with shorter bonds may be more stable. An oxide may also seem much more stable than it is: of 36 with such moments, the U lowered the energy above the hull in 28, and by over 100 meV per atom in 11."]}, "run_times": {"this_property": ["Drawing of randomly displaced supercells: 16 s on 4 vCPUs (Intel Xeon).", "r²SCAN+U single point, 58 runs (spin-polarised): from 11 min (380 atoms, 5 k-points) to 72 min (304 atoms, 12 k-points) on 32 vCPUs, summing to 26 h.", "r²SCAN+U single point, 16 runs (spin-polarised): from 8.6 min (228 atoms, 2×2×2 k-mesh) to 61 min (228 atoms, 12 k-points) on 16 vCPUs, summing to 6.3 h.", "PBEsol+U single point, 8 runs (spin-polarised): from 34 s (76 atoms, 12 k-points) to 4.2 min (76 atoms, 64 k-points) on 16 vCPUs, summing to 12 min.", "PBEsol+U search for the lowest filling of the orbitals (76 atoms, 6 k-points, spin-polarised, light settings): 11 min on 16 vCPUs (Intel Xeon).", "PBEsol+U relaxation (76 atoms, 20 k-points, spin-polarised, 9 steps): 6.4 min on 16 vCPUs (Intel Xeon).", "PBEsol+U single point with band energies, 2 runs (38 atoms, 96 k-points, spin-polarised): 1.8 min (bands at 27 k-points) and 3.3 min (bands at 114 k-points) on 16 vCPUs (Intel Xeon).", "PBEsol+U DFPT permittivity and Born charges with their ground state (38 atoms, 96 k-points, further k-points of its own for the field's response, spin-polarised): 40 min on 16 vCPUs (Intel Xeon).", "phono3py and FourPhonon, phonon Boltzmann transport with three-phonon scattering and randomly sampled four-phonon processes, after a fit of force constants to given forces (38 atoms, 147 three-phonon q-points): 47 min on 32 vCPUs (AMD EPYC).", "Together these used 976 vCPU-hours."]}}